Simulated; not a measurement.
{"formula": "Sr3GaO", "space_group": "Pm-3m", "property": "relaxed structure and formation energy", "method": {"name": "r²SCAN+rVV10", "program": "dft", "known_error": "On compounds with a large volume per atom in our tests, it missed measured formation enthalpies by 0.06 eV per atom and volumes by 1.7% on average. Its competing phases and elements may have used one too. Put on one zero, their energies agreed within 0.13 meV per atom in nine of ten, but about one magnetic run in fifty ended in another state."}, "notes": ["A learned potential took the relaxation's first steps, and DFT finished it. No distortion of lower symmetry was looked for, except any that an order of spins or orbitals brings, so the crystal may be unstable against one.", "The hull is built from a list of measured and predicted phases of these elements, in the same method. Most of those were relaxed by a learned potential and then loosely by DFT, which in a few left the potential's cell as it was.", "The states at the Fermi level are averaged over about 0.1 eV.", "Our list of phases has no other structure of this formula, so none was compared.", "r²SCAN+rVV10 can give a metal moments that are too large, or that the real one lacks, and can choose the wrong order."], "caution": "Some of these results are doubtful; see the notes after them.", "structure": {"cell": {"a": 5.099}, "sites": [["Sr", "3c", 0, 0.5, 0.5], ["Ga", "1a", 0, 0, 0], ["O", "1b", 0.5, 0.5, 0.5]], "relaxed_in": "r²SCAN+rVV10", "before_relaxation": {"source": "a calculated one from the Alexandria database", "space_group": "Pm-3m", "cell": {"a": 5.163}, "sites": [["Sr", "3c", 0, 0.5, 0.5], ["Ga", "1a", 0, 0, 0], ["O", "1b", 0.5, 0.5, 0.5]]}}, "values": {"formation_energy_eV_per_atom": -1.404, "energy_above_hull_meV_per_atom": 21, "cohesive_energy_eV_per_atom": 3.75, "band_gap_eV": 0.0, "states_at_fermi_level_per_eV_per_atom": 0.43, "unenhanced_sommerfeld_coefficient_mJ_per_K2_per_mol_of_atoms": 1.01, "density_g_per_cm3": 4.37, "volume_Å3_per_atom": 26.52, "magnetic_order": "antiferromagnetic", "kind_of_order_is_decided_in_this_method": true, "net_moment_μB_per_formula_unit": 0.0, "dimensions_of_bonding": 3, "is_polar": false, "nearest_neighbours_Å": {"Sr–O": 2.55, "Sr–Ga": 3.61}, "neighbours": {"Sr": "2 O at 2.55 Å (180° apart), 8 Sr at 3.61 Å and 4 Ga at 3.61 Å", "Ga": "12 Sr at 3.61 Å [cuboctahedron]", "O": "6 Sr at 2.55 Å [OSr₆ octahedron]"}, "lowest_mixture_of_other_formulas": [{"formula": "Sr8Ga7", "space_group": "P2_13", "share_of_atoms": 0.429, "formation_energy_eV_per_atom": -0.483, "structure_is_from": "the Materials Project"}, {"formula": "SrO", "space_group": "Fm-3m", "share_of_atoms": 0.4, "formation_energy_eV_per_atom": -3.043, "structure_is_from": "the Materials Project"}, {"formula": "Sr", "share_of_atoms": 0.171}], "energy_above_that_mixture_meV_per_atom": 21}, "notes_on_the_results": {"notes": ["The formation energy is relative to fcc Sr (ferromagnetic in r²SCAN+rVV10, unlike the real metal; the moments lower it by about 8 meV per atom), α-Ga and O₂ molecules.", "The relaxed crystal is itself among the listed phases, one from Alexandria.", "In its magnetic order, a distortion strains the crystal by up to 1.4% and shifts atoms by up to 0.01 Å, which is averaged out in the structure that is given."]}, "run_times": {"relaxation_and_ground_state": ["The learned potential PET-MAD, first guess at the structure, which DFT may not use (5 atoms): 13 s on 4 vCPUs (AMD EPYC).", "r²SCAN+rVV10 single point, 10 runs: from 4 s (5 atoms, 256 k-points, light settings) to 45 s (20 atoms, 64 k-points, spin-polarised, light settings) on 4 vCPUs, summing to 2.1 min.", "r²SCAN+rVV10 single point (10 atoms, 384 k-points, spin-polarised): 8 s on 16 vCPUs (AMD EPYC).", "r²SCAN+rVV10 relaxation, 2 runs (spin-polarised, 4 steps): 11 s (5 atoms, 250 k-points) and 15 s (10 atoms, 150 k-points) on 4 vCPUs.", "r²SCAN+rVV10 relaxation, 4 runs (spin-polarised): from 12 s (10 atoms, 384 k-points, 4 steps) to 2.4 min (20 atoms, 256 k-points, 3 steps) on 16 vCPUs, summing to 3.3 min.", "r²SCAN+rVV10 single point with band energies (20 atoms, 256 k-points, bands at 62 k-points, spin-polarised): 4 s on one H100 GPU.", "Together these used 66 vCPU-minutes and 4 s of an H100."]}}